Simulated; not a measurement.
{"formula": "CaMg3Pd4", "space_group": "P4/mmm", "property": "plasma frequency and Fermi velocity", "method": {"name": "r²SCAN", "program": "The DFT code and BoltzTraP2 26.3.1", "known_error": "In our tests on 28 metals, its plasma frequencies missed the measured ones by 13% in the median and were mostly too high, most of all in the magnets Fe and FeSn, at 1.7 and 2.6 times the measured."}, "notes": ["BoltzTraP2 interpolated the bands from 6174 irreducible k-points. The sums over the Fermi surface are at 300 K, without spin–orbit coupling. The plasma frequency is Drude's, unscreened. All electrons are taken to have one mean free path λ, which isn't calculated. Correlations that make electrons heavier are left out."], "values": {"plasma_frequency_eV": 5.56, "rms_fermi_velocity_1e5_m_per_s": 7.91, "resistivity_times_mean_free_path_1e-16_ohm_m2": 13.5, "lowest_plasma_frequency_eV": 3.73, "highest_plasma_frequency_eV": 6.27, "resistivity_times_mean_free_path_along_best_axis_1e-16_ohm_m2": 10.7, "resistivity_times_mean_free_path_along_worst_axis_1e-16_ohm_m2": 27.5}, "structure": {"cell": {"a": 4.546, "c": 6.621}, "sites": [["Ca", "1a", 0, 0, 0], ["Mg", "1b", 0, 0, 0.5], ["Mg", "1c", 0.5, 0.5, 0], ["Mg", "1d", 0.5, 0.5, 0.5], ["Pd", "4i", 0, 0.5, 0.269]], "relaxed_in": "r²SCAN", "starting_structure": "a calculated one from the Alexandria database"}, "ground_state": {"method": "r²SCAN", "program": "dft", "energy_above_hull_meV_per_atom": 44, "magnetic_order": "none"}, "notes_on_the_results": {"notes": ["The plasma frequency is 6.27 eV in the ab plane and 3.73 along c, with a root mean square of 5.56. On their own k-mesh, these sums have 0.32 states per eV and atom at the Fermi level.", "The resistivity times λ is 10.7 × 10⁻¹⁶ Ω m² in the ab plane and 27.5 along c, with a harmonic mean of 13.5."]}, "run_times": {"this_property": ["r²SCAN single point with band energies, 2 runs (8 atoms, 288 k-points): 15 s (bands at 60 k-points) and 15 s (bands at 144 k-points) on 4 vCPUs (AMD EPYC).", "r²SCAN single point with band energies, 14 runs (8 atoms, 288 k-points): from 9 s (bands at 320 k-points) to 20 s (bands at 1,235 k-points) on 16 vCPUs (AMD EPYC), summing to 3.2 min.", "BoltzTraP2, band interpolation and Boltzmann transport, 5 runs (8 atoms, 6 bands): from 9 s (356 irreducible k-points) to 52 s (2,370 irreducible k-points) on 4 vCPUs (AMD EPYC), summing to 95 s.", "BoltzTraP2, band interpolation and Boltzmann transport (8 atoms, 6 bands, 6,174 irreducible k-points): 3.7 min on 32 vCPUs (AMD EPYC).", "Together these used 3.0 vCPU-hours."]}}